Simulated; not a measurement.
{"formula": "Zn4(C2O4)(PO4)2·2H2O", "space_group": "P2_1/c", "property": "relaxed structure and formation energy", "method": {"name": "r²SCAN+rVV10", "program": "dft", "known_error": "On molecular and organic crystals with hydrogen in our tests, none with a Hubbard U, it put 14 formation energies 0.1 eV per atom below their measured enthalpies, and made volumes 5% too small, on average. Its competing phases and elements may have used any of our builds. Put on one zero, their energies agreed within 0.13 meV per atom in nine of ten, but about one magnetic run in fifty ended in another state."}, "notes": ["The hull is built from a list of measured and predicted phases of these elements, in the same method. Most of those were relaxed by a learned potential and then loosely by DFT, which in a few left the potential's cell as it was.", "A label such as Zn1 counts that element's sites, in the structure's order.", "Our list of phases has no other structure of this formula, so none was compared.", "The gap in r²SCAN+rVV10 is typically 20 to 30% too narrow, by our tests."], "structure": {"cell": {"a": 7.792, "b": 4.762, "c": 15.252, "beta": 114.76}, "sites": [["Zn", "4e", 0.0732, 0.0201, 0.368], ["Zn", "4e", 0.3944, 0.5259, 0.3047], ["H", "4e", 0.133, 0.7406, 0.526], ["H", "4e", 0.2883, 0.5243, 0.0396], ["C", "4e", 0.4337, 0.1252, 0.9931], ["P", "4e", 0.1911, 0.5255, 0.6945], ["O", "4e", 0.0366, 0.6398, 0.6003], ["O", "4e", 0.1573, 0.6597, 0.7789], ["O", "4e", 0.1887, 0.2026, 0.6951], ["O", "4e", 0.2068, 0.6668, 0.9946], ["O", "4e", 0.3371, 0.2043, 0.9077], ["O", "4e", 0.3865, 0.644, 0.71], ["O", "4e", 0.4331, 0.2333, 0.0679]], "relaxed_in": "r²SCAN+rVV10", "before_relaxation": {"source": "a measured one from the Crystallography Open Database", "space_group": "P2_1/c", "cell": {"a": 7.875, "b": 4.797, "c": 15.413, "beta": 114.72}, "sites": [["Zn", "4e", 0.0703, 0.0237, 0.3661], ["Zn", "4e", 0.3983, 0.5267, 0.3054], ["H", "4e", 0.145, 0.746, 0.522], ["H", "4e", 0.252, 0.525, 0.03], ["C", "4e", 0.4333, 0.1228, 0.9932], ["P", "4e", 0.1931, 0.5227, 0.6967], ["O", "4e", 0.0404, 0.6357, 0.6041], ["O", "4e", 0.1592, 0.6567, 0.7797], ["O", "4e", 0.1914, 0.2032, 0.698], ["O", "4e", 0.1981, 0.658, 0.9923], ["O", "4e", 0.3389, 0.2002, 0.9082], ["O", "4e", 0.3859, 0.6401, 0.7118], ["O", "4e", 0.4291, 0.2265, 0.0666]]}}, "values": {"formation_energy_eV_per_atom": -1.713, "energy_above_hull_meV_per_atom": 24, "cohesive_energy_eV_per_atom": 4.73, "band_gap_eV": 3.86, "gap_is_direct": false, "least_direct_gap_eV": 3.93, "density_g_per_cm3": 3.72, "volume_Å3_per_atom": 9.88, "magnetic_order": "none", "dimensions_of_bonding": 3, "is_polar": false, "nearest_neighbours_Å": {"H–O": 0.98, "C–O": 1.25, "P–O": 1.54, "Zn–O": 1.94}, "neighbours": {"Zn1": "6 O (5 at 1.94 to 2.30 and 1 at 2.68 Å)", "Zn2": "6 O at 1.99 to 2.28 Å [ZnO₆ octahedron, uneven bonds, angles 67 to 109°]", "H1 and H2": "1 O at 0.98 to 0.99 Å, facing 1 O at 1.67 to 1.72 Å (O–H···O 153 to 166°)", "C": "2 O at 1.25 and 1.26 Å (126° apart) and 1 C at 1.53 Å", "P": "4 O (2 at 1.54, 1 at 1.55 and 1 at 1.56 Å)", "O1": "1 P at 1.54 Å and 1 Zn at 1.98 Å (P–O–Zn 108°)", "O2": "1 P at 1.56 Å and 3 Zn (1 at 1.94, 1 at 2.28 and 1 at 2.68 Å)", "O3 and O6": "1 P at 1.54 to 1.55 Å and 2 Zn at 1.99 to 2.14 Å", "O4": "2 H at 0.98 and 0.99 Å (108° apart) and 1 Zn at 1.98 Å", "O5": "1 C at 1.26 Å and 2 Zn at 2.11 and 2.30 Å", "O7": "1 C at 1.25 Å and 1 Zn at 2.09 Å (C–O–Zn 114°)"}, "shortest_distances_of_other_pairs_Å": {"Zn–P": 2.77, "Zn–Zn": 3.49}, "lowest_mixture_of_other_formulas": [{"formula": "Zn3(PO4)2·4H2O", "space_group": "P-1", "share_of_atoms": 0.3, "formation_energy_eV_per_atom": -1.658, "structure_is_by_analogy": true}, {"formula": "Zn7(HPO4)4(PO4)2", "space_group": "P-1", "share_of_atoms": 0.296, "formation_energy_eV_per_atom": -2.048, "structure_is_by_analogy": true}, {"formula": "ZnCO3", "space_group": "R-3c", "share_of_atoms": 0.288, "formation_energy_eV_per_atom": -1.623, "structure_is_from": "the Materials Project"}, {"formula": "ZnHPO4·H2O", "space_group": "P-1", "share_of_atoms": 0.096, "formation_energy_eV_per_atom": -1.717, "structure_is_from": "the Materials Project"}, {"formula": "C", "share_of_atoms": 0.019}], "energy_above_that_mixture_meV_per_atom": 24}, "measured": ["Measured at an unlisted temperature: a = 7.875 Å, b = 4.797 Å, c = 15.413 Å and β = 114.72° (Zhong et al., Acta Crystallographica C, 2004; COD 2014453). The relaxed volume is 2.8% smaller. In the measured cell, the relaxed fractional coordinates put every atom but H within 0.08 Å of its measured place, and every H within 0.27 Å. A measured place of H is often rough, above all where it was found with X-rays, which hardly see H and put it too near the atom that it is bonded to.", "Measured: volume 10.17 Å³/atom (293 K, diffraction)."], "notes_on_the_results": {"notes": ["DFT reaches this structure both by itself and after a learned potential has taken the relaxation's first steps. No distortion of lower symmetry was looked for, except any that an order of spins or orbitals brings, so the crystal may be unstable against one.", "Through its 6 O, each Zn shares edges with 1 Zn and 1 P, and corners with 4 Zn (Zn–O–Zn 122 to 131°) and 2 P. Through its 4 O, P shares edges with 2 Zn, and corners with 4 Zn. That count leaves out C.", "The formation energy is relative to hcp Zn, H₂ molecules, graphite, black P (measured enthalpies usually start from red P or else from white P, which lies higher) and O₂ molecules.", "The relaxed crystal is itself among the listed phases, one from the Materials Project, and the Materials Project or the COD lists a sample in its space group.", "No moments survive from a start with parallel spins.", "The band gap is indirect, from Γ to the zone-boundary point k = (0.5, 0.5, −0.5). The least direct gap lies at a point near k = (0.13, 0.46, −0.05). Here k is in the reciprocal axes of the conventional cell."]}, "run_times": {"relaxation_and_ground_state": ["The learned potential PET-MAD, first guess at the structure, which DFT may not use (52 atoms): 19 s on 4 vCPUs (AMD EPYC).", "r²SCAN+rVV10 single point, 2 runs (52 atoms, 18 k-points, spin-polarised): 12 to 20 s each on 16 vCPUs (AMD EPYC).", "r²SCAN+rVV10 single point (52 atoms, 80 k-points): 3 s on one H100 GPU.", "r²SCAN+rVV10 relaxation, 2 runs (52 atoms): 37 s (18 k-points, 7 steps) and 86 s (12 k-points, 10 steps) on 4 vCPUs (Intel Xeon).", "r²SCAN+rVV10 single point with band energies (52 atoms, 24 k-points, bands at 97 k-points): 4 s on one H100 GPU.", "r²SCAN+rVV10 single point with band energies, 2 runs (52 atoms, 24 k-points): 17 s (bands at 21 k-points) and 29 s (bands at 64 k-points) on 16 vCPUs (AMD EPYC).", "Together these used 30 vCPU-minutes and 7 s of an H100."]}}